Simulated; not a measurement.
{"series": "The intrinsic stacking fault on (1 1 1) in diamond-cubic Si, by free carriers", "what_changes": "the free carriers", "about": "These values are gathered from the members' own records, and the series may have further members that aren't given here. A pair of members is compared in the methods that have both. The methods disagree on it if two put it in opposite orders, each by more than any stated margin, and it's otherwise too close to tell if one is within that margin. Signs are counted likewise. A percentage is null where the mean size is within the margin. Agreement between methods doesn't show that they're right.", "quantities": [{"quantity": "the fault's energy, in mJ/m²", "methods_and_checks": [{"for": ["10×10²⁰ free electrons per cm³", "2×10²⁰ free electrons per cm³", "2×10²⁰ free holes per cm³", "10×10²⁰ free holes per cm³"], "about": "r²SCAN relaxed a member in the DFT code, with plane waves and PAW, and any other functional is a single point on that structure, scaled to its own volume but for HSE06 and TASK. The carriers have a uniform background of opposite charge in place of dopants, in the neutral crystal's lattice. The smearing weakens their binding, and a deep level can draw only on the carriers of this short cell. Against measured intrinsic, I2 and single Shockley faults in 20 semiconductors, the median error was 10% (6 mJ/m²) in r²SCAN, 11% in HSE06, 18% in PBEsol and 29% in LDA. r²SCAN missed by a factor of 1.7 to 4.6 in ZnO, where it was low, and in GaN, InN, BeO, ZnS and ZnSe, where it was high. Other stackings' energies weren't checked. The effect of strain or of carriers hasn't been checked against measurements."}, {"for": ["none"], "about": "r²SCAN relaxed a member in the DFT code, with plane waves and PAW, and any other functional is a single point on that structure, scaled to its own volume but for HSE06 and TASK. Against measured intrinsic, I2 and single Shockley faults in 20 semiconductors, the median error was 10% (6 mJ/m²) in r²SCAN, 11% in HSE06, 18% in PBEsol and 29% in LDA. r²SCAN missed by a factor of 1.7 to 4.6 in ZnO, where it was low, and in GaN, InN, BeO, ZnS and ZnSe, where it was high. Other stackings' energies weren't checked."}], "members": [{"member": "10×10²⁰ free electrons per cm³", "r2SCAN": 65.0, "HSE06": 62.1, "PBEsol": 44.6, "LDA": 46.7}, {"member": "2×10²⁰ free electrons per cm³", "r2SCAN": 56.9, "HSE06": 55.1, "PBEsol": 36.7, "LDA": 38.4}, {"member": "none", "r2SCAN": 54.6, "HSE06": 52.7, "PBEsol": 34.5, "LDA": 36.2}, {"member": "2×10²⁰ free holes per cm³", "r2SCAN": 51.0, "HSE06": 49.3, "PBEsol": 31.2, "LDA": 32.7}, {"member": "10×10²⁰ free holes per cm³", "r2SCAN": 44.0, "HSE06": 40.0, "PBEsol": 24.5, "LDA": 25.9}], "agreement": {"margin": 2.0, "all methods": {"on_each_member's_sign": {"agree": 5, "disagree": 0}, "on_each_pair's_order": {"agree": 10, "disagree": 0}}, "HSE06 against r2SCAN": {"on_each_member's_sign": {"agree": 5, "disagree": 0}, "on_each_pair's_order": {"agree": 10, "disagree": 0}, "mean_difference": -2.46, "mean_absolute_difference_as_percent_of_the_mean_size": 4.5, "mean_absolute_difference_in_changes_between_members_as_percent_of_their_mean_size": 11.9}, "PBEsol against r2SCAN": {"on_each_member's_sign": {"agree": 5, "disagree": 0}, "on_each_pair's_order": {"agree": 10, "disagree": 0}, "mean_difference": -20.0, "mean_absolute_difference_as_percent_of_the_mean_size": 36.8, "mean_absolute_difference_in_changes_between_members_as_percent_of_their_mean_size": 4.6}, "LDA against r2SCAN": {"on_each_member's_sign": {"agree": 5, "disagree": 0}, "on_each_pair's_order": {"agree": 10, "disagree": 0}, "mean_difference": -18.3, "mean_absolute_difference_as_percent_of_the_mean_size": 33.7, "mean_absolute_difference_in_changes_between_members_as_percent_of_their_mean_size": 1.9}}}]}